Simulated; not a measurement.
{"formula": "LiPaZrS4", "space_group": "Imma", "property": "relaxed structure and formation energy", "method": {"name": "r²SCAN", "program": "dft", "known_error": "On compounds of Pa to Cm in our tests, with or without rVV10, it missed over 50 measured formation enthalpies by 0.07 to 0.08 eV per atom and 147 volumes by 2.2% on average. Its competing phases and elements may have used any of our builds. Put on one zero, their energies agreed within 0.13 meV per atom in nine of ten, but about one magnetic run in fifty ended in another state."}, "notes": ["A learned potential took the relaxation's first steps, and DFT finished it. No distortion of lower symmetry was looked for, except any that an order of spins or orbitals brings, so the crystal may be unstable against one.", "The values with spin–orbit coupling rest on a further run, with no atom moved and the spins started along c. All the others leave it out. With Pa to Cm we haven't tested the coupling's effect on the formation energy against measurement, and it can differ much between functionals and between programs.", "The hull is built from a list of measured and predicted phases of these elements, in the same method. Most of those were relaxed by a learned potential and then loosely by DFT, which in a few left the potential's cell as it was.", "In our tests the cohesive energies of 22 transition metals missed by 0.4 eV per atom on average, and a compound carries its elements' errors in proportion.", "In our tests the cohesive energies of Th to Cm missed by up to 1 eV per atom.", "The states at the Fermi level are averaged over about 0.1 eV.", "A label such as S1 counts that element's sites, in the structure's order.", "Our list of phases has no other structure of this formula, so none was compared.", "Few compounds of Pa have been made, so a missing competing phase is likelier than usual.", "A partly filled 5f shell has several states in r²SCAN, and a calculation can end in one that is up to 0.1 eV per atom above the lowest, with another gap and another ranking of the magnetic orders.", "The moments on protactinium are the spins alone, without the orbital moment, which opposes the spin and is usually as large or larger. The real moments on protactinium, and their order, may be quite different, or they may vanish.", "Protactinium has no stable isotope, so this crystal is radioactive.", "r²SCAN puts the filled 5f levels of protactinium too high and the empty ones too low, which can close a gap, and then makes its magnetic order unreliable.", "r²SCAN can give a metal moments that are too large, or that the real one lacks, and can choose the wrong order."], "caution": "Some of these results are doubtful; see the notes after them.", "values": {"formation_energy_eV_per_atom": -1.787, "energy_above_hull_meV_per_atom": 49, "cohesive_energy_eV_per_atom": 5.42, "band_gap_eV": 0.0, "states_at_fermi_level_per_eV_per_atom": 0.46, "unenhanced_sommerfeld_coefficient_mJ_per_K2_per_mol_of_atoms": 1.08, "density_g_per_cm3": 4.67, "volume_Å3_per_atom": 23.26, "magnetic_order": "ferromagnetic", "kind_of_order_is_decided_in_this_method": true, "net_moment_μB_per_formula_unit": 1.87, "formation_energy_with_spin_orbit_eV_per_atom": -1.789, "band_gap_with_spin_orbit_eV": 0.0, "states_at_fermi_level_with_spin_orbit_per_eV_per_atom": 0.61, "dimensions_of_bonding": 3, "is_polar": false, "nearest_neighbours_Å": {"Li–S": 2.46, "Zr–S": 2.61, "Pa–S": 2.72}, "neighbours": {"Li": "4 S (2 at 2.46 and 2 at 2.51 Å) [LiS₄ tetrahedron, angles 100 to 121°]", "Pa": "6 S (2 at 2.72 and 4 at 2.73 Å) [PaS₆ octahedron, angles 85 to 95°]", "Zr": "6 S (2 at 2.61 and 4 at 2.62 Å) [ZrS₆ octahedron]", "S1": "1 Li at 2.51 Å, 2 Zr at 2.62 Å and 1 Pa at 2.72 Å", "S2": "1 Li at 2.46 Å, 1 Zr at 2.61 Å and 2 Pa at 2.73 Å"}, "shortest_distances_of_other_pairs_Å": {"Zr–Zr": 3.72, "Pa–Zr": 3.86}, "lowest_mixture_of_other_formulas": [{"formula": "LiZrS2", "space_group": "P6_3/mmc", "share_of_atoms": 0.514, "formation_energy_eV_per_atom": -1.772, "structure_is_from": "Alexandria"}, {"formula": "LiPa8S17", "space_group": "C2/m", "share_of_atoms": 0.371, "formation_energy_eV_per_atom": -1.899, "structure_is_by_analogy": true}, {"formula": "Pa7S12", "space_group": "P-6", "share_of_atoms": 0.068, "formation_energy_eV_per_atom": -1.924, "structure_is_by_analogy": true}, {"formula": "PaZr4S8", "space_group": "R-3m", "share_of_atoms": 0.046, "formation_energy_eV_per_atom": -1.894, "structure_is_from": "Alexandria"}], "energy_above_that_mixture_meV_per_atom": 49}, "structure": {"cell": {"a": 7.438, "b": 8.054, "c": 10.87}, "sites": [["Li", "4e", 0, 0.25, 0.6356], ["Pa", "4a", 0, 0, 0], ["Zr", "4c", 0.25, 0.25, 0.25], ["S", "8h", 0, 0.021, 0.25], ["S", "8i", 0.2469, 0.25, 0.0097]], "relaxed_in": "r²SCAN", "before_relaxation": {"source": "a calculated one from the Alexandria database", "space_group": "Imma", "cell": {"a": 7.393, "b": 8.144, "c": 10.738}, "sites": [["Li", "4e", 0, 0.25, 0.6413], ["Pa", "4a", 0, 0, 0], ["Zr", "4c", 0.25, 0.25, 0.25], ["S", "8h", 0, 0.0216, 0.2509], ["S", "8i", 0.2433, 0.25, 0.0054]]}}, "notes_on_the_results": {"notes": ["Through its 4 S, Li shares corners with 6 Pa and 6 Zr. Through its 6 S, Pa shares edges with 2 Pa and 4 Zr, and corners with 6 Li. Through its 6 S, Zr shares edges with 4 Pa and 2 Zr, and corners with 6 Li.", "The formation energy is relative to bcc Li, tetragonal Pa, ω-Zr (lower in r²SCAN than its usual form) and orthorhombic S₈.", "Spin–orbit coupling's change in the states at the Fermi level is so large that it may come from a sharp peak in the density of states, and is then unreliable."]}, "run_times": {"relaxation_and_ground_state": ["The learned potential PET-MAD, first guess at the structure, which DFT may not use (14 atoms): 9 s on 4 vCPUs (Intel Xeon).", "r²SCAN single point, 2 runs (14 atoms): 16 s (5×5×5 k-mesh, light settings) and 34 s (3×3×3 k-mesh, spin-polarised) on 4 vCPUs (Intel Xeon).", "r²SCAN single point, 16 runs (spin-polarised): from 10 s (14 atoms, 5×5×5 k-mesh, light settings) to 86 s (28 atoms, 180 k-points) on 16 vCPUs (Intel Xeon), summing to 7.3 min.", "r²SCAN relaxation, 3 runs (spin-polarised): from 26 s (14 atoms, 5×5×5 k-mesh, 6 steps) to 3.0 min (28 atoms, 72 k-points, 8 steps) on 16 vCPUs (Intel Xeon), summing to 5.0 min.", "r²SCAN single point with band energies, 2 runs (14 atoms, 360 k-points, spin-polarised): 22 s (bands at 4 k-points) and 42 s (bands at 131 k-points) on 16 vCPUs (Intel Xeon).", "r²SCAN single point with density of states (14 atoms, 4×4×4 k-mesh, 8×8×8 k-mesh for the density of states, spin-polarised): 29 s on 16 vCPUs (Intel Xeon).", "r²SCAN+SOC single point with density of states (14 atoms, 4×4×4 k-mesh, 8×8×8 k-mesh for the density of states): 1.9 min on 16 vCPUs (Intel Xeon).", "Together these used 4.3 vCPU-hours."]}}